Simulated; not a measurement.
{"formula": "Ti2Sn3O10", "space_group": "Cmm2", "property": "Seebeck coefficient against doping and temperature", "of": {"carriers": "electrons"}, "method": {"name": "Boltzmann equation at a constant relaxation time, on HSE06's bands with spin–orbit coupling, as our own script fitted them to its levels and r²SCAN's", "program": "The DFT code and BoltzTraP2 26.3.1", "known_error": "In our only tests with gaps over 1 eV in r²SCAN, on three oxides and TiCoSb, whose gaps reach 2.2 eV, it fell short of all 14 measured coefficients, typically by a third. Our checks add no k-points between the lines that a note describes, so a value can occasionally be off by several times what they show, above all where many bands cross near an edge, as in a supercell."}, "notes": ["Each mass is that of one parabolic band with as many electrons and the same conductivity or Seebeck coefficient.", "The values without an axis are for grains of all orientations side by side.", "While one sign of carrier conducts, the coefficient depends on how the relaxation time changes with energy, and not on its length. The second set of values has scattering in proportion to the density of states, which in doped crystals missed measurements by more, nearly always falling short, and sometimes had the wrong sign.", "The highest power factor is sought among the dopings of 10¹⁷ to 10²¹ per cm³ that give the coefficient the carriers' own sign, and leave the Fermi level within 0.5 eV of the gap.", "Doping only moves the Fermi level in the static crystal's bands, which is crude at 10²¹ per cm³. Phonon drag and polarons are left out, and whether the crystal can be so doped or so heated isn't calculated.", "The remaining notes are on the crystal's structure and ground state.", "The gap in r²SCAN is typically 20 to 30% too narrow, by our tests."], "structure": {"cell": {"a": 6.634, "b": 6.643, "c": 15.552}, "sites": [["Ti", "2a", 0, 0, 0], ["Ti", "2a", 0, 0, 0.1942], ["Ti", "2a", 0, 0, 0.5923], ["Ti", "2b", 0, 0.5, 0.4989], ["Sn", "2a", 0, 0, 0.3975], ["Sn", "2a", 0, 0, 0.7962], ["Sn", "2b", 0, 0.5, 0.0977], ["Sn", "2b", 0, 0.5, 0.2973], ["Sn", "2b", 0, 0.5, 0.692], ["Sn", "2b", 0, 0.5, 0.8984], ["O", "4d", 0.297, 0, 0.1965], ["O", "4d", 0.2971, 0, 0.9987], ["O", "4d", 0.3008, 0, 0.5899], ["O", "4d", 0.3058, 0, 0.7954], ["O", "4d", 0.3085, 0, 0.4012], ["O", "4e", 0, 0.1869, 0.0973], ["O", "4e", 0, 0.1912, 0.2928], ["O", "4e", 0, 0.191, 0.6906], ["O", "4e", 0, 0.1909, 0.9018], ["O", "4e", 0, 0.1989, 0.5008]], "relaxed_in": "r²SCAN", "starting_structure": "a calculated one from the Materials Project"}, "values": {"net_doping_per_cm3": [1e+18, 1e+19, 1e+20, 1e+21], "seebeck_coefficient_microvolt_per_K": {"300 K": [-520, -323, -142, -40], "600 K": [-608, -411, -219, -82], "900 K": [-668, -470, -276, -114]}, "seebeck_coefficient_with_scattering_by_density_of_states_microvolt_per_K": {"300 K": [-466, -271, -99, 5], "600 K": [-556, -358, -168, -11], "900 K": [-608, -410, -214, -39]}, "seebeck_coefficient_by_axis_microvolt_per_K": {"a": {"300 K": [-532, -336, -153, -28], "600 K": [-614, -416, -221, -59], "900 K": [-661, -463, -267, -90]}, "b": {"300 K": [-530, -334, -151, -37], "600 K": [-615, -417, -224, -74], "900 K": [-669, -470, -275, -105]}, "c": {"300 K": [-481, -283, -92, -124], "600 K": [-579, -382, -198, -172], "900 K": [-687, -490, -305, -184]}}, "conductivity_over_relaxation_time_1e18_per_ohm_m_s": {"300 K": [0.017, 0.17, 1.5, 7.9], "600 K": [0.013, 0.13, 1.2, 7.5], "900 K": [0.0096, 0.096, 0.91, 6.5]}, "conductivity_over_relaxation_time_by_axis_1e18_per_ohm_m_s": {"a": {"300 K": [0.02, 0.2, 1.8, 11], "600 K": [0.016, 0.16, 1.5, 9.4], "900 K": [0.012, 0.12, 1.2, 7.7]}, "b": {"300 K": [0.02, 0.19, 1.8, 11], "600 K": [0.016, 0.16, 1.5, 9.8], "900 K": [0.012, 0.12, 1.2, 8.2]}, "c": {"300 K": [0.012, 0.11, 0.79, 2.2], "600 K": [0.0062, 0.06, 0.51, 3.4], "900 K": [0.0046, 0.045, 0.42, 3.7]}}, "fermi_level_above_the_conduction_band_bottom_eV": {"300 K": [-0.1, -0.03, 0.04, 0.22], "600 K": [-0.25, -0.13, 0.0, 0.2], "900 K": [-0.44, -0.26, -0.07, 0.16]}, "conductivity_mass_in_electron_masses": {"300 K": [1.7, 1.7, 1.9, 3.6], "600 K": [2.2, 2.3, 2.4, 3.7], "900 K": [2.9, 2.9, 3.1, 4.3]}, "seebeck_mass_in_electron_masses": {"300 K": [1.2, 1.2, 1.2, 1.4], "600 K": [1.2, 1.2, 1.2, 1.4], "900 K": [1.3, 1.3, 1.3, 1.4]}, "highest_power_factor_over_relaxation_time_1e10_W_per_m_K2_s": {"300 K": 3.0, "600 K": 6.1, "900 K": 9.3}, "doping_at_that_power_factor_per_cm3": {"300 K": 7e+19, "600 K": 2e+20, "900 K": 4e+20}, "seebeck_coefficient_at_that_power_factor_microvolt_per_K": {"300 K": -164, "600 K": -164, "900 K": -163}, "gap_of_these_bands_eV": 3.59}, "ground_state": {"method": "r²SCAN", "program": "dft", "energy_above_hull_meV_per_atom": 32, "magnetic_order": "none"}, "notes_on_the_results": {"notes": ["The bands are r²SCAN's, corrected by a fit to HSE06's own levels at 37 k-points. Near the edges the fit misses a point that is left out of it by about 5 meV, on average.", "The bands have a gap of 3.59 eV, against a gap of 2.34 eV in r²SCAN with spin–orbit coupling.", "The sums count the calculated bands' states within 1.2 eV of the band edges, with BoltzTraP2's limit on the Fermi function's argument (fd._FD_XMAX) set to 60. For the second set, our script finds the mean squared velocity at each energy in bins of 0.005 meV, on up to eight randomly shifted k-meshes.", "BoltzTraP2 interpolated the bands from 261 k-points that symmetry leaves distinct, and misses further points near the edges by about 1 meV. The crystal's lattice planes lie up to 15.6 Å apart, so each k-point near a band edge was put on a line of 16 across the zone, at right angles to those planes. As a check, the sums were repeated with lines of half as many, and with a Fourier series that is smoother from one line to the next, each time with other random shifts. That changes the given tables of Seebeck coefficients and conductivities by 3% or less, with a coefficient's size taken as at least 86 μV/K and at most 500."]}, "run_times": {"this_property": ["r²SCAN+SOC single point with band energies, 4 runs (30 atoms, 32 k-points): from 30 s (bands at 4 k-points) to 59 s (bands at 40 k-points) on 16 vCPUs (AMD EPYC), summing to 3.1 min.", "Gaussian-process model of a hybrid's correction to the bands, 3 runs: 1 to 2 s each on 4 vCPUs (AMD EPYC), summing to 5 s.", "HSE06+SOC single point with band energies, 5 runs (30 atoms, 16 k-points, bands at 6 k-points, light settings): 2.1 to 3.4 min each on 32 vCPUs (AMD EPYC), summing to 14 min.", "r²SCAN+SOC single point with band energies, 4 runs (30 atoms, 32 k-points): from 1.8 min (bands at 53 k-points) to 5.6 min (bands at 52 k-points) on 16 vCPUs (Intel Xeon), summing to 12 min.", "BoltzTraP2, band interpolation and Boltzmann transport, 3 runs (30 atoms, 44 bands): from 30 s (145 irreducible k-points) to 63 s (261 irreducible k-points) on 4 vCPUs (AMD EPYC), summing to 2.3 min.", "Together these used 11 vCPU-hours."]}}